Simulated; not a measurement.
{"material": "amorphous Tb₁O₀.₉₁N₀.₃₉ on GaAs", "family": "amorphous insulators on silicon, germanium and other cubic channels", "design": {"channel": "GaAs", "host": "Tb", "guest": null, "share": 0.5, "nitrogen": 0.3}, "what": "one periodic stack of amorphous Tb₁O₀.₉₁N₀.₃₉ and GaAs(001), with two interfaces", "formula": "Ga48Tb54As40N24O57", "method": "A stack is periodic, with two abrupt interfaces on GaAs(001), and has no native oxide, interlayer, hydrogen or fixed charge. Both of the channel's faces end in Ga. The insulator has just enough extra anions to take the electrons of the faces' cut bonds. The insulator was melted and quenched between the faces by the learned potential PET-MAD, with every mass set to 25 u, under restraints that keep the channel whole, its back bonds free of anions, the anions apart and the film unpolarised. Then r²SCAN relaxed it for up to about eight steps at one k-point, with the channel's inner planes held, and lined up the two sides by the potentials at their atoms. The insulator's edges are medians over 6 cells of the glass alone, which PET-MAD quenched and r²SCAN relaxed. They are from PBE0 with 1/ε∞ of exact exchange, in one snapshot of PET-MAD's zero-point and 300 K vibrations. The channel's edges are HSE06's at r²SCAN's lattice, with the valence edge raised as spin–orbit coupling raises r²SCAN's. The code is our DFT code, but for the channel's lattice and spin–orbit shift and the glass's ε∞, which are VASP's.", "check_against_measurements": {"summary": "This method failed its check, against internal photoemission from one group on 12 channels and photoemission from seven groups on silicon. Between channels, a change in the insulator's conduction edge over the channel's valence edge was 0.68 eV off (root mean square), where 0.5 was allowed and predicting no change gives 0.70. A change of insulator was 0.69 eV off for electrons, against 0.64, and 0.87 for holes, against 0.92. Without silica, both were about twice as far off as predicting no change. Against internal photoemission, the conduction edges of insulators other than silica lay 0.5 eV too low on silicon, on average, and 0.5 eV too high on germanium. Barriers for holes were 0.7 eV too high on average, and Al₂O₃'s and HfO₂'s on silicon 0.9 to 2.3 eV too high. Nine of the alloy channels weren't compared, SiGe among them. The channel's gap, which the barrier for electrons subtracts, is unchecked, as are the density, the permittivity and the bonds.", "properties": {}}, "known_limit": "Where our DFT code holds a lanthanide's 4f shell in the core, it uses pslibrary's PAW files with an added f projector. That projector was set by agreement with VASP, so a repeat in VASP isn't wholly independent.", "caveats": ["The potential feels no long-range field, and it sets where the ions near the interface end up, and so the interface's dipole. Melting eight pairs again in r²SCAN moved their mean barriers by up to 0.7 eV, and the standard errors leave that out.", "A stack has a gap if r²SCAN gives it over 0.3 eV at its one k-point. The others are averaged in, and the mean is unsound if they are the majority.", "The learned potential treated Tb as Y. DFT has Tb with its 4f shell in the core, so the edges leave out any 4f levels.", "By our own rule, a cell is partly crystallised if its cations' strongest Bragg peak is over half a perfect crystal's. Glassy ones have 0.15 to 0.4 of it, and some lie between.", "The hybrid's gaps of these glasses can miss those of real films by about 2 eV either way. Silica's is 9.9 eV against a measured 8.9 (Afanas'ev and Stesmans, 2000)."], "this_stack": {"electron_barrier_ev": 0.897, "hole_barrier_ev": 1.069, "r2scan_gap_at_one_k_point_ev": 1.585}, "mean_of_all_stacks": {"electron_barrier_ev": 1.064, "hole_barrier_ev": 0.901, "percent_with_a_gap": 80.0}, "partly_crystallised": false, "strongest_bragg_peak_of_the_cations": 0.32, "mean_atom_of_the_channel_faces": {"bonds_to_insulator_anions": 1.875, "bonds_to_insulator_cations": 0.062, "bonds_along_the_face": 0.0, "share_with_under_four_bonds": 0.125}, "largest_force_left_ev_angstrom": 0.052, "quench_ps": 13.8, "structure_from_learned_potential": {"lattice_angstrom": [[11.336, 0.0, 0.0], [0.0, 11.336, 0.0], [0.0, 0.0, 32.533]], "sites_fractional": [["Ga", 0.0484, 0.0381, 0.4437], ["Ga", 0.282, 0.2553, 0.4384], ["Ga", 0.0153, 0.5168, 0.4338], ["Ga", 0.2262, 0.7351, 0.4337], ["Ga", 0.5355, 0.0, 0.4439], ["Ga", 0.7198, 0.2236, 0.4436], ["Ga", 0.4738, 0.4769, 0.4404], ["Ga", 0.7185, 0.7006, 0.4314], ["As", 0.1333, 0.3709, 0.3945], ["As", 0.3873, 0.1118, 0.3956], ["As", 0.1285, 0.8886, 0.3925], ["As", 0.3715, 0.6211, 0.3952], ["As", 0.6218, 0.37, 0.3961], ["As", 0.8819, 0.1295, 0.3986], ["As", 0.6296, 0.8676, 0.3947], ["As", 0.8704, 0.6129, 0.3886], ["Ga", 0.0001, 0.252, 0.3502], ["Ga", 0.2552, 0.0046, 0.3485], ["Ga", 0.9991, 0.754, 0.3493], ["Ga", 0.2491, 0.5005, 0.349], ["Ga", 0.5004, 0.2451, 0.3503], ["Ga", 0.7561, 0.0004, 0.351], ["Ga", 0.4973, 0.749, 0.35], ["Ga", 0.7428, 0.4907, 0.3476], ["As", 0.125, 0.125, 0.3049], ["As", 0.375, 0.375, 0.3049], ["As", 0.125, 0.625, 0.3049], ["As", 0.375, 0.875, 0.3049], ["As", 0.625, 0.125, 0.3049], ["As", 0.875, 0.375, 0.3049], ["As", 0.625, 0.625, 0.3049], ["As", 0.875, 0.875, 0.3049], ["Ga", 0.0, 0.0, 0.2613], ["Ga", 0.25, 0.25, 0.2613], ["Ga", 0.0, 0.5, 0.2613], ["Ga", 0.25, 0.75, 0.2613], ["Ga", 0.5, 0.0, 0.2613], ["Ga", 0.75, 0.25, 0.2613], ["Ga", 0.5, 0.5, 0.2613], ["Ga", 0.75, 0.75, 0.2613], ["As", 0.125, 0.375, 0.2178], ["As", 0.375, 0.125, 0.2178], ["As", 0.125, 0.875, 0.2178], ["As", 0.375, 0.625, 0.2178], ["As", 0.625, 0.375, 0.2178], ["As", 0.875, 0.125, 0.2178], ["As", 0.625, 0.875, 0.2178], ["As", 0.875, 0.625, 0.2178], ["Ga", 0.0, 0.25, 0.1742], ["Ga", 0.25, 0.0, 0.1742], ["Ga", 0.0, 0.75, 0.1742], ["Ga", 0.25, 0.5, 0.1742], ["Ga", 0.5, 0.25, 0.1742], ["Ga", 0.75, 0.0, 0.1742], ["Ga", 0.5, 0.75, 0.1742], ["Ga", 0.75, 0.5, 0.1742], ["As", 0.125, 0.125, 0.1307], ["As", 0.375, 0.375, 0.1307], ["As", 0.125, 0.625, 0.1307], ["As", 0.375, 0.875, 0.1307], ["As", 0.625, 0.125, 0.1307], ["As", 0.875, 0.375, 0.1307], ["As", 0.625, 0.625, 0.1307], ["As", 0.875, 0.875, 0.1307], ["Ga", 0.994, 0.0088, 0.0838], ["Ga", 0.2402, 0.2578, 0.0885], ["Ga", 0.9945, 0.5035, 0.0854], ["Ga", 0.252, 0.7539, 0.0867], ["Ga", 0.503, 0.9958, 0.0865], ["Ga", 0.7546, 0.2467, 0.0845], ["Ga", 0.495, 0.5052, 0.0871], ["Ga", 0.7458, 0.7541, 0.0855], ["As", 0.1115, 0.3721, 0.04], ["As", 0.3824, 0.1437, 0.0503], ["As", 0.1327, 0.8872, 0.0407], ["As", 0.3695, 0.6275, 0.0404], ["As", 0.6333, 0.3911, 0.0464], ["As", 0.8773, 0.1319, 0.0327], ["As", 0.6151, 0.8626, 0.0375], ["As", 0.8684, 0.6337, 0.0403], ["Ga", 0.9604, 0.3076, 0.9842], ["Ga", 0.2656, 0.028, 0.0052], ["Ga", 0.0386, 0.7227, 0.0063], ["Ga", 0.2164, 0.5227, 0.0009], ["Ga", 0.5187, 0.2632, 0.0048], ["Ga", 0.724, 0.01, 0.9967], ["Ga", 0.5058, 0.711, 0.9875], ["Ga", 0.7338, 0.5086, 0.9932], ["O", 0.7863, 0.707, 0.4848], ["N", 0.2559, 0.8034, 0.8438], ["Tb", 0.7992, 0.725, 0.828], ["Tb", 0.5614, 0.4617, 0.681], ["Tb", 0.585, 0.4771, 0.8021], ["Tb", 0.2144, 0.7356, 0.5541], ["Tb", 0.7984, 0.0457, 0.5056], ["N", 0.7902, 0.2718, 0.4973], ["Tb", 0.2643, 0.2734, 0.5305], ["O", 0.8776, 0.4522, 0.8751], ["Tb", 0.2765, 0.9881, 0.6188], ["Tb", 0.939, 0.9078, 0.7648], ["O", 0.1634, 0.5135, 0.7844], ["O", 0.413, 0.3263, 0.5656], ["N", 0.6108, 0.4834, 0.5363], ["N", 0.4408, 0.3335, 0.7967], ["O", 0.3724, 0.4616, 0.71], ["N", 0.0017, 0.7181, 0.5537], ["O", 0.2627, 0.2972, 0.8776], ["Tb", 0.5294, 0.0107, 0.5463], ["Tb", 0.6981, 0.8437, 0.6913], ["O", 0.1337, 0.8178, 0.9197], ["Tb", 0.0248, 0.5014, 0.5539], ["O", 0.2612, 0.9121, 0.685], ["Tb", 0.9134, 0.0432, 0.6491], ["O", 0.0502, 0.3144, 0.8199], ["O", 0.406, 0.0431, 0.8652], ["Tb", 0.4688, 0.7499, 0.619], ["O", 0.3015, 0.4822, 0.9527], ["O", 0.2196, 0.5297, 0.5547], ["O", 0.0043, 0.601, 0.6984], ["O", 0.2384, 0.6771, 0.7204], ["Tb", 0.9817, 0.766, 0.4886], ["Tb", 0.2734, 0.9403, 0.9068], ["O", 0.3325, 0.0814, 0.7539], ["O", 0.3788, 0.5655, 0.8777], ["O", 0.5963, 0.4029, 0.8686], ["O", 0.9249, 0.0993, 0.7389], ["N", 0.6201, 0.6032, 0.9608], ["O", 0.6207, 0.1676, 0.5729], ["O", 0.6443, 0.0932, 0.8147], ["O", 0.4712, 0.9032, 0.4871], ["N", 0.5084, 0.557, 0.6248], ["N", 0.8655, 0.434, 0.5894], ["Tb", 0.2258, 0.6434, 0.9147], ["Tb", 0.2824, 0.9863, 0.8116], ["N", 0.9801, 0.9749, 0.492], ["Tb", 0.0404, 0.8467, 0.8621], ["Tb", 0.1231, 0.76, 0.674], ["O", 0.8187, 0.8705, 0.6416], ["O", 0.705, 0.9595, 0.9389], ["Tb", 0.2683, 0.2836, 0.9438], ["O", 0.0097, 0.8942, 0.7002], ["Tb", 0.9853, 0.2859, 0.4798], ["Tb", 0.2935, 0.4371, 0.8301], ["Tb", 0.0152, 0.2611, 0.7579], ["O", 0.2307, 0.1651, 0.5835], ["Tb", 0.7615, 0.3247, 0.9012], ["Tb", 0.8216, 0.5601, 0.7315], ["O", 0.2212, 0.7947, 0.4868], ["Tb", 0.4296, 0.9608, 0.7115], ["O", 0.0669, 0.2737, 0.9416], ["Tb", 0.5118, 0.0925, 0.9379], ["O", 0.2606, 0.7762, 0.6193], ["O", 0.8485, 0.7209, 0.8961], ["O", 0.0516, 0.2782, 0.5408], ["N", 0.303, 0.0768, 0.9537], ["Tb", 0.5449, 0.2817, 0.5186], ["Tb", 0.7493, 0.2036, 0.7171], ["Tb", 0.4312, 0.6566, 0.7343], ["Tb", 0.067, 0.0754, 0.5542], ["N", 0.7993, 0.2149, 0.6512], ["O", 0.3745, 0.1365, 0.6665], ["Tb", 0.3871, 0.2672, 0.7339], ["N", 0.8769, 0.37, 0.7314], ["O", 0.6009, 0.5986, 0.4573], ["Tb", 0.4374, 0.733, 0.8453], ["Tb", 0.7568, 0.4845, 0.4913], ["N", 0.8401, 0.4102, 0.9617], ["Tb", 0.5901, 0.7318, 0.5161], ["O", 0.8771, 0.1772, 0.8828], ["O", 0.6058, 0.5577, 0.7376], ["O", 0.4536, 0.7831, 0.9352], ["N", 0.1652, 0.1514, 0.471], ["N", 0.9616, 0.4769, 0.487], ["Tb", 0.1698, 0.4876, 0.7127], ["Tb", 0.4908, 0.4731, 0.9238], ["Tb", 0.1507, 0.0397, 0.7135], ["O", 0.4251, 0.7139, 0.5519], ["Tb", 0.6174, 0.9223, 0.7903], ["O", 0.4415, 0.8536, 0.7739], ["N", 0.3871, 0.3593, 0.4715], ["Tb", 0.5072, 0.2043, 0.8446], ["N", 0.625, 0.1112, 0.4719], ["N", 0.8831, 0.0502, 0.5754], ["N", 0.1032, 0.0856, 0.6471], ["O", 0.5662, 0.2745, 0.6978], ["O", 0.7501, 0.5231, 0.6674], ["O", 0.5123, 0.7824, 0.6875], ["Tb", 0.5659, 0.1342, 0.6446], ["Tb", 0.9426, 0.5623, 0.9234], ["Tb", 0.8064, 0.2441, 0.5786], ["O", 0.1824, 0.2685, 0.7212], ["O", 0.6074, 0.1236, 0.9933], ["O", 0.6663, 0.7302, 0.5825], ["O", 0.4307, 0.5974, 0.7984], ["N", 0.6269, 0.8143, 0.8506], ["O", 0.6326, 0.1689, 0.8947], ["Tb", 0.8317, 0.8377, 0.5773], ["O", 0.7586, 0.8152, 0.757], ["Tb", 0.7573, 0.037, 0.8712], ["O", 0.6912, 0.9065, 0.5309], ["Tb", 0.668, 0.7773, 0.9191], ["Tb", 0.2848, 0.9803, 0.491], ["Tb", 0.2095, 0.25, 0.6427], ["Tb", 0.9113, 0.4051, 0.6567], ["Tb", 0.9846, 0.5041, 0.8231], ["O", 0.1318, 0.9257, 0.7742], ["O", 0.4778, 0.9646, 0.6107], ["O", 0.7817, 0.5504, 0.7998], ["N", 0.4704, 0.2894, 0.9502], ["Tb", 0.1728, 0.7172, 0.7858], ["O", 0.1078, 0.4092, 0.6521], ["O", 0.8751, 0.9277, 0.8317], ["Tb", 0.699, 0.5477, 0.5978], ["N", 0.6254, 0.0199, 0.7024], ["O", 0.3968, 0.1242, 0.5177], ["O", 0.0866, 0.6578, 0.4438], ["Tb", 0.0663, 0.2101, 0.8755], ["O", 0.0935, 0.5634, 0.8778], ["O", 0.1393, 0.0278, 0.8633], ["N", 0.0999, 0.6122, 0.9715], ["N", 0.9909, 0.7191, 0.8065], ["Tb", 0.4186, 0.5122, 0.566], ["O", 0.2181, 0.9421, 0.5534]]}, "structure_after_r2scan": {"lattice_angstrom": [[11.336, 0.0, 0.0], [0.0, 11.336, 0.0], [0.0, 0.0, 32.533]], "sites_fractional": [["Ga", 0.0473, 0.0365, 0.4435], ["Ga", 0.2811, 0.2531, 0.4381], ["Ga", 0.0146, 0.5145, 0.4331], ["Ga", 0.2263, 0.7329, 0.4328], ["Ga", 0.5344, 0.9984, 0.4432], ["Ga", 0.7215, 0.221, 0.4425], ["Ga", 0.4737, 0.4743, 0.4393], ["Ga", 0.7177, 0.6993, 0.4307], ["As", 0.1342, 0.37, 0.394], ["As", 0.3877, 0.1109, 0.3952], ["As", 0.1288, 0.8885, 0.3922], ["As", 0.3721, 0.6199, 0.3946], ["As", 0.6228, 0.3679, 0.3957], ["As", 0.8828, 0.1289, 0.3976], ["As", 0.6298, 0.8665, 0.3941], ["As", 0.8693, 0.6118, 0.3879], ["Ga", 0.0009, 0.252, 0.35], ["Ga", 0.2555, 0.0047, 0.3484], ["Ga", 0.9992, 0.7538, 0.3498], ["Ga", 0.2489, 0.5004, 0.3488], ["Ga", 0.5, 0.2445, 0.3502], ["Ga", 0.7559, 0.9995, 0.351], ["Ga", 0.4972, 0.7482, 0.3499], ["Ga", 0.7416, 0.4894, 0.3475], ["As", 0.125, 0.125, 0.3049], ["As", 0.375, 0.375, 0.3049], ["As", 0.125, 0.625, 0.3049], ["As", 0.375, 0.875, 0.3049], ["As", 0.625, 0.125, 0.3049], ["As", 0.875, 0.375, 0.3049], ["As", 0.625, 0.625, 0.3049], ["As", 0.875, 0.875, 0.3049], ["Ga", 0.0, 0.0, 0.2613], ["Ga", 0.25, 0.25, 0.2613], ["Ga", 0.0, 0.5, 0.2613], ["Ga", 0.25, 0.75, 0.2613], ["Ga", 0.5, 0.0, 0.2613], ["Ga", 0.75, 0.25, 0.2613], ["Ga", 0.5, 0.5, 0.2613], ["Ga", 0.75, 0.75, 0.2613], ["As", 0.125, 0.375, 0.2178], ["As", 0.375, 0.125, 0.2178], ["As", 0.125, 0.875, 0.2178], ["As", 0.375, 0.625, 0.2178], ["As", 0.625, 0.375, 0.2178], ["As", 0.875, 0.125, 0.2178], ["As", 0.625, 0.875, 0.2178], ["As", 0.875, 0.625, 0.2178], ["Ga", 0.0, 0.25, 0.1742], ["Ga", 0.25, 0.0, 0.1742], ["Ga", 0.0, 0.75, 0.1742], ["Ga", 0.25, 0.5, 0.1742], ["Ga", 0.5, 0.25, 0.1742], ["Ga", 0.75, 0.0, 0.1742], ["Ga", 0.5, 0.75, 0.1742], ["Ga", 0.75, 0.5, 0.1742], ["As", 0.125, 0.125, 0.1307], ["As", 0.375, 0.375, 0.1307], ["As", 0.125, 0.625, 0.1307], ["As", 0.375, 0.875, 0.1307], ["As", 0.625, 0.125, 0.1307], ["As", 0.875, 0.375, 0.1307], ["As", 0.625, 0.625, 0.1307], ["As", 0.875, 0.875, 0.1307], ["Ga", 0.9955, 0.0069, 0.084], ["Ga", 0.2403, 0.257, 0.0889], ["Ga", 0.996, 0.5028, 0.0855], ["Ga", 0.2521, 0.7534, 0.0868], ["Ga", 0.5043, 0.994, 0.0865], ["Ga", 0.7555, 0.2451, 0.0849], ["Ga", 0.4961, 0.5039, 0.0874], ["Ga", 0.7462, 0.7527, 0.0855], ["As", 0.1113, 0.3688, 0.0407], ["As", 0.3836, 0.1432, 0.0517], ["As", 0.1332, 0.8849, 0.0408], ["As", 0.3696, 0.6248, 0.0411], ["As", 0.6338, 0.3887, 0.0471], ["As", 0.878, 0.1295, 0.0336], ["As", 0.6123, 0.8576, 0.0376], ["As", 0.8693, 0.632, 0.0404], ["Ga", 0.9599, 0.3027, 0.9859], ["Ga", 0.2693, 0.0241, 0.0067], ["Ga", 0.0399, 0.721, 0.0057], ["Ga", 0.2179, 0.5189, 0.0023], ["Ga", 0.5209, 0.2573, 0.0061], ["Ga", 0.7248, 0.0054, 0.9981], ["Ga", 0.5038, 0.7032, 0.9871], ["Ga", 0.7352, 0.5056, 0.9945], ["O", 0.7858, 0.7049, 0.4841], ["N", 0.2549, 0.7928, 0.8462], ["Tb", 0.8004, 0.7169, 0.8288], ["Tb", 0.5644, 0.4561, 0.6812], ["Tb", 0.5819, 0.4723, 0.803], ["Tb", 0.2155, 0.7312, 0.5535], ["Tb", 0.7965, 0.043, 0.5059], ["N", 0.7876, 0.2724, 0.4959], ["Tb", 0.2644, 0.2716, 0.5306], ["O", 0.8807, 0.4435, 0.8764], ["Tb", 0.2772, 0.9839, 0.619], ["Tb", 0.9405, 0.9012, 0.7656], ["O", 0.1617, 0.5046, 0.7836], ["O", 0.4165, 0.3203, 0.5654], ["N", 0.6113, 0.4823, 0.5356], ["N", 0.4381, 0.3278, 0.7976], ["O", 0.3744, 0.4584, 0.7099], ["N", 0.0017, 0.7126, 0.5527], ["O", 0.2633, 0.2882, 0.8811], ["Tb", 0.5266, 0.0069, 0.5466], ["Tb", 0.7019, 0.8346, 0.6917], ["O", 0.132, 0.8127, 0.9223], ["Tb", 0.024, 0.4995, 0.5537], ["O", 0.2613, 0.9074, 0.6853], ["Tb", 0.9129, 0.037, 0.6482], ["O", 0.0641, 0.3091, 0.822], ["O", 0.4091, 0.0341, 0.8655], ["Tb", 0.4698, 0.7463, 0.6189], ["O", 0.3042, 0.4772, 0.9547], ["O", 0.2204, 0.5224, 0.5543], ["O", 0.0038, 0.5946, 0.6978], ["O", 0.2374, 0.6719, 0.7201], ["Tb", 0.9834, 0.7615, 0.4873], ["Tb", 0.2742, 0.9339, 0.9077], ["O", 0.3303, 0.0769, 0.754], ["O", 0.3765, 0.5517, 0.8776], ["O", 0.5988, 0.3972, 0.8698], ["O", 0.9318, 0.0945, 0.7404], ["N", 0.6216, 0.5982, 0.962], ["O", 0.6247, 0.1616, 0.5708], ["O", 0.6473, 0.0867, 0.8155], ["O", 0.4707, 0.9002, 0.4856], ["N", 0.5092, 0.5524, 0.6246], ["N", 0.8661, 0.4323, 0.5898], ["Tb", 0.2281, 0.6383, 0.9157], ["Tb", 0.2878, 0.9763, 0.8114], ["N", 0.9787, 0.9719, 0.4914], ["Tb", 0.0424, 0.8382, 0.8632], ["Tb", 0.1235, 0.7551, 0.6737], ["O", 0.8204, 0.862, 0.6407], ["O", 0.7062, 0.9551, 0.9404], ["Tb", 0.2686, 0.2784, 0.947], ["O", 0.0088, 0.8892, 0.7003], ["Tb", 0.984, 0.2832, 0.4788], ["Tb", 0.2864, 0.4239, 0.8313], ["Tb", 0.0204, 0.2572, 0.7593], ["O", 0.2319, 0.1609, 0.5832], ["Tb", 0.7618, 0.3185, 0.903], ["Tb", 0.8231, 0.556, 0.7325], ["O", 0.2192, 0.7899, 0.4861], ["Tb", 0.4317, 0.9573, 0.7114], ["O", 0.0659, 0.2662, 0.9441], ["Tb", 0.5136, 0.0869, 0.939], ["O", 0.261, 0.7727, 0.6191], ["O", 0.8499, 0.7136, 0.8976], ["O", 0.0436, 0.2704, 0.5408], ["N", 0.3051, 0.0712, 0.9552], ["Tb", 0.5471, 0.2774, 0.517], ["Tb", 0.7532, 0.1983, 0.7172], ["Tb", 0.4311, 0.6505, 0.734], ["Tb", 0.0675, 0.0712, 0.5537], ["N", 0.8001, 0.2124, 0.6506], ["O", 0.3779, 0.1316, 0.6668], ["Tb", 0.3882, 0.2626, 0.7338], ["N", 0.8805, 0.3649, 0.7329], ["O", 0.5996, 0.5974, 0.4559], ["Tb", 0.4371, 0.7234, 0.8487], ["Tb", 0.755, 0.4848, 0.4893], ["N", 0.8408, 0.4054, 0.9637], ["Tb", 0.5877, 0.7306, 0.5147], ["O", 0.8781, 0.1721, 0.8836], ["O", 0.6066, 0.5515, 0.7384], ["O", 0.4476, 0.7683, 0.9345], ["N", 0.1659, 0.1493, 0.47], ["N", 0.9628, 0.4751, 0.4863], ["Tb", 0.1699, 0.4824, 0.7122], ["Tb", 0.4921, 0.467, 0.9247], ["Tb", 0.149, 0.035, 0.7142], ["O", 0.4233, 0.7115, 0.5516], ["Tb", 0.618, 0.9131, 0.7919], ["O", 0.4387, 0.8541, 0.7748], ["N", 0.3879, 0.3572, 0.4703], ["Tb", 0.5088, 0.1972, 0.8449], ["N", 0.6251, 0.1099, 0.4701], ["N", 0.8829, 0.0439, 0.5755], ["N", 0.1041, 0.0812, 0.647], ["O", 0.5691, 0.268, 0.6985], ["O", 0.7505, 0.5218, 0.6681], ["O", 0.5136, 0.7784, 0.6881], ["Tb", 0.5708, 0.1294, 0.6442], ["Tb", 0.9448, 0.5558, 0.9248], ["Tb", 0.8109, 0.2428, 0.5777], ["O", 0.184, 0.2652, 0.7205], ["O", 0.609, 0.1186, 0.9952], ["O", 0.6623, 0.7285, 0.5817], ["O", 0.4309, 0.5965, 0.7989], ["N", 0.6278, 0.8071, 0.8524], ["O", 0.6336, 0.1628, 0.8953], ["Tb", 0.8315, 0.8329, 0.5761], ["O", 0.7591, 0.8063, 0.7583], ["Tb", 0.7594, 0.0305, 0.8722], ["O", 0.6889, 0.9032, 0.5299], ["Tb", 0.6714, 0.7715, 0.9204], ["Tb", 0.2841, 0.9771, 0.4897], ["Tb", 0.2125, 0.2455, 0.6431], ["Tb", 0.913, 0.4054, 0.6566], ["Tb", 0.9847, 0.4968, 0.8235], ["O", 0.1343, 0.9144, 0.775], ["O", 0.4796, 0.9616, 0.6112], ["O", 0.7818, 0.5414, 0.801], ["N", 0.4745, 0.2837, 0.9514], ["Tb", 0.1755, 0.7079, 0.7866], ["O", 0.1092, 0.4048, 0.6513], ["O", 0.8763, 0.9198, 0.8325], ["Tb", 0.6986, 0.5454, 0.5973], ["N", 0.633, 0.0133, 0.7013], ["O", 0.3966, 0.1223, 0.5164], ["O", 0.0884, 0.6539, 0.4418], ["Tb", 0.0692, 0.2018, 0.8776], ["O", 0.0947, 0.5574, 0.8784], ["O", 0.1407, 0.0193, 0.8645], ["N", 0.1015, 0.6059, 0.9728], ["N", 0.9924, 0.7099, 0.8067], ["Tb", 0.4201, 0.5077, 0.5654], ["O", 0.2216, 0.938, 0.5528]]}, "definitions": "The barrier for holes is the channel's valence edge less the insulator's, and that for electrons is the insulator's conduction edge less the channel's. By our own rule, the glass's valence edge passes over one filled level for every 20 anions, which in oxides usually puts it 0.2 to 0.7 eV under the highest, and with nitrogen can put it further. Its conduction edge passes over up to as many empty levels that are spread over fewer than ten atoms.", "run_times": ["r²SCAN and HSE06 on the channel's crystal in our DFT code (8 atoms): 46 s on 16 vCPUs (Intel Xeon).", "melt, quench and vibrations of the glass with PET-MAD, 6 runs (99 atoms): 1,347 to 2,157 s each on 4 vCPUs (AMD EPYC).", "r²SCAN relaxation of the glass in our DFT code, 6 runs (99 atoms): 124 to 620 s each on 16 vCPUs (AMD EPYC, Intel Xeon).", "levels of the glass in our DFT code, once with HSE06 and twice with dielectric-dependent PBE0, 6 runs (99 atoms): 419 to 729 s each on 16 vCPUs (Intel Xeon).", "melt and quench of the insulator on the channel with PET-MAD, 10 runs (223 atoms): 815 to 1,514 s each on 16 vCPUs (AMD EPYC).", "r²SCAN relaxation of the stack in our DFT code, 10 runs (223 atoms): 268 to 580 s each on 16 vCPUs (AMD EPYC, Intel Xeon)."]}